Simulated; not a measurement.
{"formula": "Sr4Ru2O9", "space_group": "P321", "property": "refractive index and optical absorption", "method": {"name": "r²SCAN by independent particles, moved to HSE06's gap, without excitons, local fields, phonons or spin–orbit coupling", "program": "dft", "known_error": "We have no test on magnets, and in our tests on 54 other crystals with direct gaps over 1.2 eV, it missed the refractive index measured below the gap by 3% on average."}, "notes": ["In a magnet one shift for all transitions is crude, and those within an ion's own shell, which colour many such crystals, are missing.", "The onsets share the error of HSE06's gap. In our one test on a magnet of a 4d or 5d metal HSE06's gap was about 2 eV wider than the measured one, and in 44 magnetic insulators of 3d metals it missed by 0.7 eV on average.", "The remaining notes are on the crystal's structure and ground state.", "r²SCAN can choose the wrong magnetic order, or give one to a crystal that really has none."], "caution": "The crystal's structure or ground state is in some doubt; see the notes after the results.", "values": {"refractive_index_at_long_wavelengths": 2.16, "electronic_permittivity": 4.66, "refractive_index_at_589_nm": 2.3, "refractive_index_at_589_nm_by_polarisation": {"across c": 2.31, "along c": 2.27}, "birefringence_at_long_wavelengths": 0.046, "birefringence_at_589_nm": 0.041, "abbe_number": 7.2, "onset_of_direct_absorption_at_1_per_μm_eV": 2.76, "onset_above_band_gap_eV": 0.02, "onset_of_direct_absorption_at_10_per_μm_eV": 2.92, "direct_absorption_at_589_nm_per_μm": 0, "efficiency_of_an_ideal_solar_cell_0.5_μm_thick_by_direct_absorption_percent": 7.1}, "structure": {"cell": {"a": 9.653, "c": 8.107}, "sites": [["Sr", "3e", 0.3239, 0, 0], ["Sr", "3f", 0.3491, 0, 0.5], ["Sr", "6g", 0.018, 0.6819, 0.2466], ["Ru", "2c", 0, 0, 0.1717], ["Ru", "2d", "1/3", "2/3", 0.0728], ["Ru", "2d", "1/3", "2/3", 0.4146], ["O", "3e", 0.8456, 0, 0], ["O", "6g", 0.0096, 0.177, 0.7189], ["O", "6g", 0.1623, 0.5155, 0.2456], ["O", "6g", 0.1754, 0.684, 0.961], ["O", "6g", 0.1739, 0.6871, 0.5273]], "relaxed_in": "r²SCAN", "starting_structure": "a calculated one from the Materials Project"}, "ground_state": {"method": "r²SCAN", "program": "dft", "energy_above_hull_meV_per_atom": 0, "magnetic_order": "antiferromagnetic"}, "notes_on_the_results": {"notes": ["Every transition is moved up by 1.29 eV, which makes the least direct gap 2.76 eV, as in HSE06. The band gap in HSE06 is 2.74 eV, and without phonons nothing is absorbed between the two.", "The transition across r²SCAN's least direct gap, at Γ, is weak: its Kane energy 2|p|²/m is 0.02 eV, as a mean over polarisations (0.01 across c and 0.04 along c). Several states lie at each end, and the Kane energy is summed over those at one end. No transition at that point up to 3.0 eV higher has a mean Kane energy of 1 eV.", "Up to 10 eV, the mean ε₂, smoothed, has peaks of 3.2 at 3.1 eV, 4.5 at 4.2 eV, 5.0 at 7.4 eV and 5.4 at 8.7 eV.", "Sunlight (AM1.5G) offers 3.6 mA/cm² above the band gap of 2.74 eV, of which a film 500 nm thick on a mirror, with no reflection at its front, absorbs 3.1. With only the radiative loss of a perfect absorber with that gap, a film's efficiency would be 7.1%.", "The remaining notes are on the crystal's structure and ground state.", "Without a U, the gap in r²SCAN of a compound with moments on an open d shell can be several times too narrow.", "The ground state leaves out spin–orbit coupling, which is strong on Ru, and can change or remove the moments, and with them the order and any gap."]}, "run_times": {"this_property": ["HSE06 single point with band energies (45 atoms, 18 k-points, bands at 2 k-points, spin-polarised): 2.3 min on 32 vCPUs (AMD EPYC).", "r²SCAN single point with independent-particle optics, 2 runs (45 atoms, 80 k-points, spin-polarised): 2.4 min (1 k-point for the optics, 148 empty bands) and 81 min (228 empty bands) on 16 vCPUs (AMD EPYC).", "Together these used 23 vCPU-hours."]}}